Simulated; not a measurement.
{"formula": "FrNpF6", "space_group": "P-1", "property": "magnetic ground state among collinear orders", "method": {"name": "r²SCAN+U (U = 1 eV on Np)", "program": "dft", "known_error": "Our tests don't give its error for the magnetic order of a compound of Np or Pu, and it can choose the wrong order, or give one to a crystal that really has none."}, "notes": ["The moments are spins alone, and a site's is that within a sphere whose radius is about 0.4 of its atom's shortest bond.", "The values with spin–orbit coupling rest on a further run, with no atom moved and the spins started along c. All the others leave it out. A small change in an actinide's spin doesn't show that the coupling matters little.", "Nearly all the compounds of Fr from which the hull is built are copies of like elements' compounds, so a missing competing phase is likelier than usual.", "The moments on neptunium are the spins alone, without the orbital moment, which opposes the spin and is usually as large or larger. The real moments on neptunium, and their order, may be quite different, or they may vanish.", "With spin–orbit coupling a gap in r²SCAN+U is usually too narrow, so it needn't be nearer the real one than the gap without."], "caution": "Some of these results are doubtful; see the notes after them.", "values": {"magnetic_order": "ferromagnetic", "kind_of_order_is_decided_in_this_method": false, "net_moment_μB_per_formula_unit": 2.0, "magnetisation_T": 0.14, "site_moments_μB": {"Np": 1.78}, "with_spin_orbit": {"sizes_of_spin_moments_μB": {"Np": 1.67}, "net_spin_moment_μB_per_formula_unit": 1.9}, "without_it_on_the_same_k_points": {"sizes_of_spin_moments_μB": {"Np": 1.78}, "net_spin_moment_μB_per_formula_unit": 2.0}}, "structure": {"cell": {"a": 5.369, "b": 5.395, "c": 5.662, "alpha": 95.39, "beta": 95.58, "gamma": 96.79}, "sites": [["Fr", "1a", 0, 0, 0], ["Np", "1h", 0.5, 0.5, 0.5], ["F", "2i", 0.1672, 0.3085, 0.5806], ["F", "2i", 0.3161, 0.5801, 0.1826], ["F", "2i", 0.4246, 0.824, 0.6924]], "relaxed_in": "r²SCAN+U (U = 1 eV on Np)", "starting_structure": "a guess, made by putting other elements into another crystal's structure, with its cell estimated from like compounds, by learned potentials and a fit to DFT's volumes"}, "ground_state": {"method": "r²SCAN+U", "program": "dft", "energy_above_hull_meV_per_atom": 0}, "notes_on_the_results": {"notes": ["The lowest orders that were compared lie within 1 meV per magnetic atom of each other, so in this method the crystal would order only below about 10 K, if at all, unless other pairs of spins couple more strongly.", "The crystal's relaxation began in space group R-3 with 8 atoms in the primitive cell, and didn't keep that symmetry.", "The magnetic order is undecided, since the lowest states are too close to rank with confidence. One of them has opposed spins and no net moment, and the values are for another.", "This is the lowest state found from nine collinear starts. With the full k-points, and relaxed only where that promised a gain, the best other state, in which the share of Np–Np pairs that are opposed is none at 5.37 Å, none at 5.39 Å and all at 5.66 Å, lies within 0.1 meV per Np of it.", "The electrons with a U may settle in several states, and this is the lowest that a search found in this cell. The orbitals with a U have less symmetry than the starting structure, and the atoms were free to follow. An order of f orbitals can distort a crystal far more here than it really does. A run that starts from free atoms' orbitals, with high parallel spins, ends instead in a metal. Before DFT's relaxation, which may have begun from a structure that a learned potential had relaxed, that lies 63 meV per atom above the lowest state that a search of the orbitals finds."]}}